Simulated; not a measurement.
{"formula": "SrAuSbSe3", "space_group": "P2_1/m", "property": "relaxed structure and formation energy", "method": {"name": "r²SCAN+rVV10", "program": "dft"}, "notes": ["The values with spin–orbit coupling rest on a further run, with no atom moved. All the others leave it out.", "The hull is built from a list of measured and predicted phases of these elements, in the same method. Most of those were relaxed by a learned potential and then loosely by DFT, which in a few left the potential's cell as it was.", "In our tests the cohesive energies of 22 transition metals missed by 0.4 eV per atom on average, and a compound carries its elements' errors in proportion.", "The states at the Fermi level are averaged over about 0.1 eV.", "A label such as Se1 counts that element's sites, in the structure's order.", "Our list of phases has no other structure of this formula, so none was compared."], "caution": "Some of these results are doubtful; see the notes after them.", "values": {"formation_energy_eV_per_atom": -0.875, "energy_above_hull_meV_per_atom": 64, "cohesive_energy_eV_per_atom": 3.65, "band_gap_eV": 0.0, "states_at_fermi_level_per_eV_per_atom": 0.07, "unenhanced_sommerfeld_coefficient_mJ_per_K2_per_mol_of_atoms": 0.17, "density_g_per_cm3": 7.01, "volume_Å3_per_atom": 25.39, "magnetic_order": "none", "formation_energy_with_spin_orbit_eV_per_atom": -0.87, "band_gap_with_spin_orbit_eV": 0.0, "states_at_fermi_level_with_spin_orbit_per_eV_per_atom": 0.07, "dimensions_of_bonding": 3, "is_polar": false, "nearest_neighbours_Å": {"Au–Se": 2.58, "Sb–Se": 2.63, "Sr–Se": 3.15}, "neighbours": {"Sr": "8 Se (2 at 3.15 and 6 at 3.20 Å)", "Au": "2 Se at 2.58 Å and 2 Au at 2.69 Å [1 more Se at 3.41 Å]", "Sb": "5 Se (1 at 2.63, 2 at 2.77 and 2 at 2.98 Å)", "Se1": "2 Sb at 2.77 Å (93° apart) and 3 Sr at 3.20 Å", "Se2": "3 Sb (1 at 2.63 and 2 at 2.98 Å) and 2 Sr at 3.15 Å", "Se3": "2 Au at 2.58 Å (102° apart) and 3 Sr at 3.20 Å"}, "shortest_distances_of_other_pairs_Å": {"Sr–Au": 3.45, "Au–Sb": 3.45}, "lowest_mixture_of_other_formulas": [{"formula": "SrSbSe3", "space_group": "P2_12_12_1", "share_of_atoms": 0.833, "formation_energy_eV_per_atom": -1.127, "structure_is_from": "the Materials Project"}, {"formula": "Au", "share_of_atoms": 0.167}], "energy_above_that_mixture_meV_per_atom": 64}, "structure": {"cell": {"a": 8.277, "b": 4.013, "c": 10.424, "beta": 118.37}, "sites": [["Sr", "2e", 0.2745, 0.25, 0.2517], ["Au", "2e", 0.1077, 0.25, 0.4987], ["Sb", "2e", 0.7431, 0.25, 0.1495], ["Se", "2e", 0.0658, 0.25, 0.903], ["Se", "2e", 0.5313, 0.25, 0.8651], ["Se", "2e", 0.6949, 0.25, 0.4983]], "relaxed_in": "r²SCAN+rVV10", "before_relaxation": {"source": "a calculated one from the Alexandria database", "space_group": "P2_1/m", "cell": {"a": 8.466, "b": 4.197, "c": 9.335, "beta": 102.53}, "sites": [["Sr", "2e", 0.184, 0.25, 0.2516], ["Au", "2e", 0.0978, 0.25, 0.5799], ["Sb", "2e", 0.6715, 0.25, 0.1541], ["Se", "2e", 0.1011, 0.25, 0.8791], ["Se", "2e", 0.5718, 0.25, 0.8487], ["Se", "2e", 0.7298, 0.25, 0.4852]]}}, "notes_on_the_results": {"notes": ["DFT reaches this structure both by itself and after a learned potential has taken the relaxation's first steps. No distortion of lower symmetry was looked for, except any that an order of spins or orbitals brings, so the crystal may be unstable against one.", "The crystal's relaxation moved far from the starting structure.", "Through its 8 Se, Sr shares faces with 2 Sr, edges with 4 Sr and 4 Sb, and corners with 4 Sb. Through its 5 Se, Sb shares edges with 4 Sr and 4 Sb, and corners with 4 Sr. That count leaves out Au.", "The formation energy is relative to fcc Sr (ferromagnetic in r²SCAN+rVV10, unlike the real metal; the moments lower that metal by about 8 meV per Sr atom), fcc Au, rhombohedral Sb and trigonal Se.", "No lower state came from starting with parallel spins.", "It has no gap, as the valence and conduction bands overlap, by at least 0.37 eV.", "With spin–orbit coupling it has no gap, as the valence and conduction bands overlap by at least 0.30 eV. Without it there is none, as they overlap by at least 0.37 eV. The two overlaps come from different k-points, so a change in them needn't all be the coupling's."], "on_the_method": {"known_error": "On compounds with a large volume per atom in our tests, it missed measured formation enthalpies by 0.06 eV per atom and volumes by 1.7% on average. Its competing phases and elements may have used any of our builds. Put on one zero, their energies agreed within 0.13 meV per atom in nine of ten, but about one magnetic run in fifty ended in another state."}}, "run_times": {"relaxation_and_ground_state": ["The learned potential PET-MAD, first guess at the structure, which DFT may not use (12 atoms): 19 s on 4 vCPUs (AMD EPYC).", "r²SCAN+rVV10 single point, 2 runs (12 atoms, spin-polarised): 25 s (30 k-points) and 29 s (32 k-points) on 4 vCPUs (AMD EPYC).", "r²SCAN+rVV10 single point, 4 runs (12 atoms): from 11 s (120 k-points, light settings) to 14 s (280 k-points) on 16 vCPUs (AMD EPYC), summing to 48 s.", "r²SCAN+rVV10 relaxation, 3 runs (12 atoms): from 6 s (48 k-points, 2 steps) to 25 s (120 k-points, 8 steps) on 16 vCPUs (AMD EPYC), summing to 50 s.", "r²SCAN+rVV10 single point with band energies, 3 runs (12 atoms, 144 k-points): from 12 s (bands at 37 k-points) to 19 s (bands at 218 k-points) on 16 vCPUs (AMD EPYC), summing to 46 s.", "r²SCAN+rVV10 single point with density of states (12 atoms, 70 k-points, 560-point k-mesh for the density of states): 13 s on 16 vCPUs (AMD EPYC).", "r²SCAN+rVV10+SOC single point with density of states (12 atoms, 70 k-points, 560-point k-mesh for the density of states): 65 s on 16 vCPUs (AMD EPYC).", "r²SCAN+rVV10+SOC single point with band energies (12 atoms, 70 k-points, bands at 15 k-points): 22 s on 16 vCPUs (AMD EPYC).", "Together these used 70 vCPU-minutes."]}}